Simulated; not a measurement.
{"formula": "LaMgAu2Al2", "space_group": "P-3m1", "property": "optical response and colour of a metal", "method": {"name": "r²SCAN", "program": "dft", "known_error": "In our tests on 21 metals, its reflectance near 633 nm missed the measured one by 4 percentage points in the median, but by 19 to 28 in copper, TiN and AuAl₂, and in an earlier test by 38 in VN."}, "notes": ["The spectrum is that of independent particles, without local fields or spin–orbit coupling. The free electrons' damping isn't calculated, but taken as 0.1 eV. The transitions between bands are smeared by 0.1 eV, and their lifetimes, which would smooth peaks and dips, are left out.", "A reflectance is a flat surface's at normal incidence, and the colour is that of its mirror reflection in daylight. They and ε are means over polarisations. The film is free-standing and has that mean ε, and the sunlight is AM1.5G. The sphere is far smaller than the wavelength, and a value for a range is a mean over photon energy. The dip is the lowest clear local minimum from 390 to 750 nm, and its place is only rough.", "r²SCAN puts the filled d bands of Au too high, so any transitions from them begin too low, in a true metal by some tenths of an eV. r²SCAN misplaces the f levels of La, so the transitions from or to them are unreliable.", "The lowest plasmon is taken as the first energy at which ε₁ rises through zero with an ε₂ under 2, or under 5 if that zero is sharp. The strongest peak of energy loss can lie far higher. Over 8 eV ε₁ often grazes zero, so the plasmon can be many eV wide, and another zero could have counted. Its energy hasn't been tested against measurement."], "values": {"unscreened_plasma_energy_of_free_electrons_eV": 4.76, "least_unscreened_plasma_energy_over_polarisations_eV": 3.26, "polarisation_of_plasmon_and_onset": "across c", "lowest_plasmon_eV": 12.73, "interband_onset_eV": null, "reflectance_percent": {"450 nm": 50, "550 nm": 50, "633 nm": 48, "650 nm": 49}, "permittivity_at_633_nm": {"ε1": -0.93, "ε2": 13}, "dip_in_reflectance": {"wavelength_nm": 610, "reflectance_percent": 46}, "interband_ε2": {"0.5 eV": 40, "0.75 eV": 33, "1 eV": 29, "1.25 eV": 22, "1.5 eV": 22, "2 eV": 13, "3 eV": 12, "5 eV": 8.8}, "plasmonic_quality_−ε1/ε2_at_633_nm": 0.07, "colour_CIELAB": {"L*": 75, "a*": -2, "b*": -1, "C*": 2}, "sunlight_absorbed_by_an_opaque_piece_percent": 41, "daylight_through_a_10_nm_film_percent": 29, "width_of_hyperbolic_range_eV": 0.0, "absorption_of_a_small_sphere_in_water_um2_per_um3": {"400 to 700 nm": 19, "700 to 1350 nm": 6.1}, "mean_interband_ε2_from_800_to_2500_nm": 28}, "structure": {"cell": {"a": 4.461, "c": 7.303}, "sites": [["La", "1a", 0, 0, 0], ["Mg", "1b", 0, 0, 0.5], ["Au", "2d", "1/3", "2/3", 0.3], ["Al", "2d", "1/3", "2/3", 0.6912]], "relaxed_in": "r²SCAN", "starting_structure": "a calculated one from the Alexandria database"}, "ground_state": {"method": "r²SCAN", "program": "dft", "energy_above_hull_meV_per_atom": 31, "magnetic_order": "none"}, "notes_on_the_results": {"notes": ["The free electrons' plasma energy is 4.76 eV (5.4 across c and 3.3 along c). The plasmon is given for light polarised across c, where the crystal conducts best. That polarisation's ε₁ first rises through zero at 1.98 eV, but with an ε₂ of 11 that is too damped to count as a plasmon. The lowest zero that is sharp, or has little loss, is the plasmon at 12.73 eV.", "For light polarised across c, the ε₂ of the transitions between bands is already over 1 at 0.3 eV, the lowest energy that is looked at, so no onset is given. A clear window, in which it stays under 1 just above the plasmon, is looked for only where the plasmon lies under 5 eV.", "At 633 nm, depending on the polarisation, it reflects 45% across c and 54% along c, a contrast of 9 points.", "The absorption of a small sphere of it in water has no strong, clear peak between 0.5 and 5 eV, but rises to 61 μm² per μm³ by 5 eV. The sphere's plasmon needs ε₁ near −3.5 and a small ε₂.", "From 0.62 eV to 1.53 eV, ε₁ is negative for one polarisation and positive for another, and that is the widest of several such stretches. But to count as hyperbolic it has to be larger in size than ε₂ in both, and no such range is 0.05 eV wide. Within that stretch it comes nearest at 0.84 eV, where ε is −38 + 37i across c and 20 + 26i along c."]}, "run_times": {"this_property": ["r²SCAN single point with independent-particle optics (6 atoms, 576 k-points, 83 bands, k·p interpolation between the k-points): 52 s on 4 vCPUs (AMD EPYC)."]}}